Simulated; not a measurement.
{"formula": "Cu3ScS3", "space_group": "R-3", "property": "spin–orbit splittings at the band edges", "method": {"name": "r²SCAN with spin–orbit coupling", "program": "dft", "known_error": "In our tests on 11 semiconductors with no atom heavier than tellurium, r²SCAN's split-off energies were typically 5% under the measured ones (in Carrier and Wei, arXiv:cond-mat/0403409), while its gaps are usually too narrow, and its spin splittings have had only one test against measurement (Sakano et al., arXiv:1205.3005)."}, "notes": ["The bands, and so the gap, were made self-consistent with spin–orbit coupling, with no atom moved.", "The crystal has an inversion, which with time reversal keeps every level twofold, so no band's spins are split.", "Coordinates of k are in the reciprocal axes of the conventional cell.", "The remaining notes are on the crystal's structure and ground state.", "r²SCAN puts Cu's and Ag's filled d levels too high, so such a compound's gap is typically 0.6 to 1.1 eV too narrow, and can close."], "structure": {"cell": {"a": 6.534, "c": 18.449}, "sites": [["Cu", "18f", 0.0001, 0.335, 0.1239], ["Sc", "6c", 0, 0, 0.3337], ["S", "18f", 0.0014, 0.3388, 0.9204]], "relaxed_in": "r²SCAN", "starting_structure": "a calculated one from the Materials Project"}, "values": {"r²SCAN_gap_without_the_coupling_eV": 1.2, "r²SCAN_gap_with_the_coupling_eV": 1.19, "valence_top_at": "Γ", "conduction_bottom_at": "zone-boundary point k = (0.5, 0, 0.5)", "valence_spin_splitting_meV": 0, "valence_spin_splitting_coefficient_α_eV_Å": 0, "conduction_spin_splitting_meV": 0, "conduction_spin_splitting_coefficient_α_eV_Å": 0}, "measured": ["Measured on Cu3ScS3 (trigonal, P-3): band gap 1.86 eV (thermal gap from conductivity)."], "ground_state": {"method": "r²SCAN", "program": "dft", "energy_above_hull_meV_per_atom": 10, "magnetic_order": "none"}, "notes_on_the_results": {"notes": ["Without the coupling, the valence edge at Γ has three levels within 189 meV. With it, the second pair of levels there lies 10 meV lower than the first, and the third 195 meV lower. The closest fit to one threefold level has a split-off energy of 15 meV. That doesn't count as a value, since unrelated levels can fit so small an energy by chance.", "Without the coupling, the conduction edge isn't a threefold level that lies clear of the other bands, so it gets no split-off energy."]}, "run_times": {"this_property": ["r²SCAN+SOC single point with band energies (14 atoms, 50 k-points, with a search for the band edges over many further k-points): 14 s on 16 vCPUs (AMD EPYC)."]}}